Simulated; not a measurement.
{"formula": "BiCuPdS3", "space_group": "P2_12_12_1", "property": "refractive index and optical absorption", "method": {"name": "r²SCAN by independent particles, moved to HSE06's gap, without excitons, local fields, phonons or spin–orbit coupling", "program": "dft", "known_error": "In our tests on 54 crystals with direct gaps over 1.2 eV, it missed the refractive index measured below the gap by 3% on average, while Abbe numbers were about a quarter too high, and absorption near the edge was often only half the measured."}, "notes": ["If p, d or f levels of Bi form a band edge, spin–orbit coupling mixes them, which can brighten a weak or forbidden transition, though not one that parity forbids, and can shrink the spread between polarisations.", "The onsets share the error of HSE06's gap. In our tests on nine compounds of Pd, Pt or Ir without moments, none an oxide, fluoride or chloride, HSE06 missed the measured gap by 0.3 eV on average, either way.", "Coordinates of k are in the reciprocal axes of the conventional cell.", "The remaining notes are on the crystal's structure and ground state.", "r²SCAN puts Cu's and Ag's filled d levels too high, so such a compound's gap is typically 0.6 to 1.1 eV too narrow, and can close."], "caution": "Some of these results are doubtful; see the notes after them.", "structure": {"cell": {"a": 4.981, "b": 7.69, "c": 12.779}, "sites": [["Bi", "4a", 0.0724, 0.1201, 0.128], ["Cu", "4a", 0.0239, 0.1192, 0.4371], ["Pd", "4a", 0.0046, 0.6311, 0.7507], ["S", "4a", 0.2279, 0.6342, 0.9148], ["S", "4a", 0.2292, 0.1261, 0.9114], ["S", "4a", 0.2433, 0.3801, 0.7039]], "relaxed_in": "r²SCAN", "starting_structure": "a calculated one from the Open Quantum Materials Database"}, "values": {"refractive_index_at_long_wavelengths": 3.82, "electronic_permittivity": 14.6, "refractive_index_at_589_nm": 4.76, "refractive_index_at_589_nm_by_polarisation": {"along a": 4.08, "along b": 4.95, "along c": 5.19}, "birefringence_at_long_wavelengths": 0.372, "birefringence_at_589_nm": 1.119, "abbe_number": null, "onset_of_direct_absorption_at_1_per_μm_eV": 1.45, "onset_above_band_gap_eV": 0.13, "onset_of_direct_absorption_at_10_per_μm_eV": 1.6, "direct_absorption_at_589_nm_per_μm": 42, "efficiency_of_an_ideal_solar_cell_0.5_μm_thick_by_direct_absorption_percent": 29.8}, "ground_state": {"method": "r²SCAN", "program": "dft", "energy_above_hull_meV_per_atom": 0, "magnetic_order": "none"}, "notes_on_the_results": {"notes": ["Every transition is moved up by 0.62 eV, which makes the least direct gap 1.33 eV, as in HSE06. That is also its band gap.", "The transition across r²SCAN's least direct gap, at a point near k = (0.34, 0, 0), is weak: its Kane energy 2|p|²/m is 0.06 eV, as a mean over polarisations (0.17 along a, 0.00 along b and 0.00 along c). The first transition at that point whose mean Kane energy is 1 eV or more lies 1.29 eV higher.", "Some polarisation reaches 1 per μm at 1.42 eV, and at 1.52 eV all of them do, a spread of 0.10 eV. By axis, it is first reached at 1.51 eV along a, 1.42 eV along b and 1.52 eV along c.", "Up to 8 eV, the mean ε₂, smoothed by 0.1 eV, has peaks of 18 at 1.8 eV and 18 at 2.2 eV.", "Light of 589 nm lies above the direct gap, so the index there is the real part of a complex one, which we haven't tested and which can change fast with the wavelength. The mean index doesn't rise from 656 nm to 486, where it is 4.56 and 3.71, so it has no Abbe number.", "Sunlight (AM1.5G) offers 35.3 mA/cm² above the band gap of 1.33 eV, of which a film 500 nm thick on a mirror, with no reflection at its front, absorbs 31.5. With only the radiative loss of a perfect absorber with that gap, a film's efficiency would be 29.8%.", "Spin–orbit coupling, which is left out, narrows the least direct gap by 0.18 eV, and may move the onsets by as much.", "The remaining notes are on the crystal's structure and ground state.", "The ground state's band edges weren't searched for again with spin–orbit coupling, so its gap with that may be too wide."]}, "run_times": {"this_property": ["HSE06 single point with band energies (24 atoms, 54 k-points, bands at 9 k-points): 55 s on 32 vCPUs (AMD EPYC).", "r²SCAN single point with independent-particle optics (24 atoms, 72 k-points, 254 bands, k·p interpolation between the k-points): 5.3 min on 4 vCPUs (AMD EPYC).", "r²SCAN single point with independent-particle optics (24 atoms, 72 k-points, 1 k-point for the optics, 54 empty bands): 36 s on 16 vCPUs (AMD EPYC).", "Together these used 60 vCPU-minutes."]}}